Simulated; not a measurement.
{"material": "amorphous SiO₂/largely crystalline HfO₂ with an oxide layer of 75% Y and 25% Ge", "family": "dipole layers between amorphous silica and largely crystalline hafnia", "design": {"dopant": "Y", "codopant": "Ge", "share": 25}, "added_cations_1e14_per_cm2": {"Ge": 1.81, "Y": 5.44}, "method": "Learned potentials made this structure. NEP89 quenched the two films, and PET-MAD relaxed them, and then, with every mass set to 25 u, melted the middle of the stack at 5000 K, held it at 3200 K for 4.5 ps, cooled it to 1400 K in 9 ps and then to 100 K, and relaxed it. r²SCAN at 500 eV (PAW, Γ point, dipole correction) then relaxed it for up to 12 steps, towards 0.12 eV/Å. Atoms tagged 0 stayed where the potentials put them, and those tagged 2 moved as one body. The undoped stacks' and crystalline oxides' values were calculated beforehand in the DFT code, with the same PAW files. A threshold shift is the vacuum step of a blank, which is the same stack with a layer of HfO₂, less this stack's.", "check_against_measurements": "This method missed its check: for six elements, differences between mean shifts were 0.32 V off, where 0.25 was allowed and predicting no change gives 0.44. That supports a large change's direction, and not its size. The other quantities are unchecked. No measured shift was compared for Ge. Measured with Y alone, in other stacks: −0.14 V for 0.1 nm of its oxide, and −0.22 V for 0.7 nm (Zheng et al., IEEE Transactions on Electron Devices, 2022).", "limits": "There is no silicon channel, gate metal or fixed charge, and the layer was put at the interface by hand. The potentials have no explicit long-range electrostatics. PET-MAD's energies favour large dipoles more than r²SCAN's do, so it probably exaggerates differences between layers. The slab's free faces can set its gap. The melt's height is fixed by an assumed volume for each oxide, which the added thickness mostly repeats.", "note": "This is one small glass. Its step scatters from glass to glass by 0.6 to 1.2 V, depending on the layer, so only the mean of many is a prediction. A state's shares are as the DFT code divides it among the atoms, and another division would give other shares.", "zero_of_the_shifts": "The blank only adds HfO₂ to HfO₂, which should shift nothing, yet its vacuum step lies 0.26 ± 0.05 V from that of the stack with no layer, for an unknown cause. So the zero of these shifts is unsure by about that much, and those from the blank were mostly more negative than the measured ones.", "threshold_shift_of_all_cells_V": {"mean": -0.322, "standard_error": 0.075, "cells": 128, "mean_from_the_stack_with_no_layer": -0.057}, "r2SCAN": {"vacuum_step_hafnia_less_silica_eV": -1.497, "slab_gap_eV": 4.47, "highest_filled_state_shares": {"Si": 0.01, "O": 0.94, "Hf": 0.04, "Ge": 0.0, "Y": 0.01}, "lowest_empty_state_shares": {"Si": 0.0, "O": 0.4, "Hf": 0.6, "Ge": 0.0, "Y": 0.0}, "threshold_shift_V": 0.249, "largest_force_left_eV_per_angstrom": 0.061, "dopants": {"Ge": {"effective_coordination_number": 3.97, "oxygen_bond_angstrom": 1.737, "share_of_its_oxygens_on_Si": 0.62, "share_of_its_oxygens_on_Hf": 0.38}, "Y": {"effective_coordination_number": 5.18, "oxygen_bond_angstrom": 2.257, "share_of_its_oxygens_on_Si": 0.5, "share_of_its_oxygens_on_Hf": 0.72}}, "Si_O_Si_bridges": 38, "oxygens_on_one_Si": 20, "O_O_bonds": 0}, "structure_from_the_learned_potentials": {"cell_angstrom": [10.5, 10.5, 29.0], "elements": "Si O O O O O O Si O Si O O Si O Si Si O O O O O O O Si O Si Si Si O Si O O Si O Si O O O Si Si O O O O O O Si Si O O O O O O Si Si O O O O O Si Si O O O O Si O Si O Si Hf O O Hf O O Hf Hf Hf O O Hf O O Hf O O O O O O Hf Hf O O Hf O O O O O O O O Hf O O Hf O O Hf Hf O O Hf O O O O O O Hf O Hf O O O Hf O O O Hf Hf Hf Hf O O O O O Hf Hf O O O Ge O O Y Y O Y O O O Ge O Y Y O O O Y", "tags": "111010101010111010011001010101100011111010010110000111001101001101000001211112221112221121212212111211121112221221221211222121111212212121212222111111111111111111111", "positions_angstrom": [[6.213, 1.338, 15.891], [2.357, 7.162, 11.189], [6.569, 9.346, 12.529], [4.388, 4.452, 5.982], [1.563, 8.697, 9.261], [7.135, 4.186, 5.915], [2.029, 2.939, 14.464], [8.097, 5.47, 6.29], [4.821, 1.222, 11.685], [2.338, 1.19, 5.726], [6.475, 1.473, 9.729], [5.652, 2.505, 7.359], [5.743, 6.295, 8.922], [1.453, 10.362, 13.517], [0.634, 3.726, 14.884], [0.326, 8.301, 8.351], [9.299, 10.006, 13.318], [5.387, 7.601, 7.96], [7.51, 8.94, 6.893], [8.322, 5.749, 13.004], [6.068, 7.285, 13.981], [2.685, 3.723, 7.694], [7.8, 0.941, 7.484], [0.867, 2.351, 11.161], [9.202, 10.196, 5.338], [6.266, 1.967, 11.272], [0.176, 9.542, 5.669], [3.859, 6.443, 11.307], [9.549, 5.746, 5.589], [3.434, 1.019, 10.845], [0.538, 8.871, 11.662], [5.148, 8.707, 5.698], [6.307, 1.23, 8.131], [0.181, 9.492, 7.283], [1.926, 8.699, 10.815], [2.195, 1.924, 18.14], [9.381, 7.886, 9.02], [7.157, 6.636, 9.645], [8.7, 6.348, 9.149], [5.132, 10.328, 5.954], [6.907, 1.183, 17.335], [1.743, 5.409, 5.754], [5.978, 4.854, 8.196], [0.98, 5.151, 14.097], [0.517, 6.892, 7.561], [3.484, 1.669, 9.367], [5.337, 8.438, 13.104], [0.481, 6.482, 5.987], [0.49, 7.967, 5.201], [2.345, 2.781, 5.269], [3.814, 0.568, 5.409], [7.445, 1.41, 12.348], [4.448, 6.08, 9.861], [0.285, 3.634, 11.882], [2.765, 4.144, 6.124], [6.256, 7.944, 6.629], [9.607, 5.638, 10.239], [4.645, 0.913, 15.986], [8.501, 5.274, 7.866], [2.392, 1.918, 11.741], [6.557, 0.323, 5.291], [7.849, 10.387, 6.222], [7.494, 6.542, 14.184], [2.977, 9.947, 10.962], [1.267, 0.123, 5.097], [1.076, 2.522, 9.538], [5.297, 0.058, 7.58], [2.272, 2.344, 8.439], [1.971, 1.234, 7.31], [5.749, 4.013, 6.805], [7.004, 6.656, 6.01], [0.202, 10.238, 12.539], [10.014, 2.241, 23.468], [4.875, 3.133, 17.817], [6.83, 4.12, 20.208], [9.395, 4.128, 17.395], [10.139, 0.218, 19.57], [3.616, 3.99, 23.895], [2.173, 7.489, 22.373], [4.764, 5.738, 23.461], [0.646, 5.864, 19.796], [4.765, 7.751, 19.718], [7.302, 7.368, 20.236], [10.012, 5.741, 23.477], [6.014, 5.739, 21.876], [6.056, 0.488, 23.842], [0.917, 9.241, 19.828], [1.581, 3.956, 20.016], [8.864, 7.492, 23.903], [9.538, 8.796, 17.162], [8.867, 0.497, 23.903], [2.03, 0.472, 20.329], [8.865, 3.989, 23.898], [4.762, 9.236, 23.467], [6.056, 9.329, 19.75], [0.763, 9.234, 21.891], [6.766, 6.072, 17.93], [8.436, 7.269, 18.41], [4.81, 0.193, 18.977], [0.807, 3.992, 23.841], [7.31, 0.444, 20.151], [6.377, 3.484, 11.705], [9.409, 5.208, 19.08], [3.291, 9.237, 22.079], [3.754, 7.928, 16.642], [0.835, 7.831, 15.127], [3.037, 5.052, 14.057], [8.543, 2.242, 22.079], [0.807, 0.491, 23.841], [7.429, 7.491, 22.37], [4.235, 9.375, 13.864], [3.615, 7.489, 23.894], [10.014, 9.24, 23.478], [5.897, 5.862, 19.767], [8.542, 9.243, 22.092], [3.288, 5.739, 22.078], [3.316, 0.38, 17.61], [0.77, 2.24, 21.886], [2.029, 7.437, 20.278], [2.267, 9.242, 18.34], [0.762, 5.744, 21.89], [3.294, 2.238, 22.085], [6.056, 3.996, 23.842], [0.821, 2.0, 19.686], [3.616, 0.487, 23.898], [3.255, 7.333, 18.446], [4.257, 5.502, 18.623], [9.84, 2.411, 18.352], [9.582, 3.308, 14.729], [7.43, 0.492, 22.375], [6.244, 2.815, 15.18], [8.541, 5.742, 22.088], [6.055, 7.485, 23.837], [5.912, 4.514, 16.681], [7.427, 3.992, 22.37], [2.702, 8.516, 15.107], [4.762, 2.239, 23.474], [3.131, 6.938, 13.998], [6.016, 2.245, 21.891], [4.0, 4.717, 15.781], [0.806, 7.491, 23.851], [6.017, 9.235, 21.884], [2.178, 3.989, 22.369], [2.179, 0.488, 22.37], [7.279, 8.946, 18.238], [2.407, 10.411, 15.877], [3.686, 5.092, 12.176], [9.819, 7.674, 15.845], [7.541, 3.618, 17.398], [8.481, 7.719, 14.712], [10.386, 5.739, 12.114], [8.666, 0.181, 18.019], [7.144, 0.335, 14.945], [6.207, 2.24, 19.288], [0.805, 3.976, 16.492], [0.018, 0.992, 11.503], [9.369, 6.229, 16.767], [7.628, 10.448, 13.315], [1.722, 6.015, 18.122], [2.813, 4.047, 17.679], [3.12, 1.038, 14.14], [7.054, 5.259, 15.085], [4.779, 7.665, 11.812], [10.051, 7.686, 19.6], [7.645, 3.588, 13.559]]}, "structure_after_r2SCAN": {"cell_angstrom": [10.5, 10.5, 29.0], "elements": "Si O O O O O O Si O Si O O Si O Si Si O O O O O O O Si O Si Si Si O Si O O Si O Si O O O Si Si O O O O O O Si Si O O O O O O Si Si O O O O O Si Si O O O O Si O Si O Si Hf O O Hf O O Hf Hf Hf O O Hf O O Hf O O O O O O Hf Hf O O Hf O O O O O O O O Hf O O Hf O O Hf Hf O O Hf O O O O O O Hf O Hf O O O Hf O O O Hf Hf Hf Hf O O O O O Hf Hf O O O Ge O O Y Y O Y O O O Ge O Y Y O O O Y", "tags": "111010101010111010011001010101100011111010010110000111001101001101000001211112221112221121212212111211121112221221221211222121111212212121212222111111111111111111111", "positions_angstrom": [[6.333, 1.363, 15.864], [2.387, 7.181, 11.19], [6.655, 9.341, 12.49], [4.388, 4.452, 5.982], [1.572, 8.692, 9.253], [7.135, 4.186, 5.915], [2.139, 2.956, 14.443], [8.097, 5.47, 6.29], [4.862, 1.23, 11.683], [2.338, 1.19, 5.726], [6.489, 1.484, 9.725], [5.652, 2.505, 7.359], [5.749, 6.296, 8.917], [1.548, 10.386, 13.514], [0.734, 3.731, 14.853], [0.326, 8.301, 8.351], [9.383, 10.036, 13.353], [5.387, 7.601, 7.96], [7.51, 8.94, 6.893], [8.446, 5.791, 13.014], [6.134, 7.27, 13.913], [2.685, 3.723, 7.694], [7.8, 0.941, 7.484], [0.914, 2.364, 11.164], [9.202, 10.196, 5.338], [6.313, 1.971, 11.276], [0.176, 9.542, 5.669], [3.892, 6.466, 11.302], [9.549, 5.746, 5.589], [3.476, 1.036, 10.83], [0.591, 8.907, 11.664], [5.148, 8.707, 5.698], [6.307, 1.23, 8.131], [0.181, 9.492, 7.283], [1.962, 8.719, 10.8], [2.334, 1.958, 18.121], [9.384, 7.888, 9.022], [7.162, 6.632, 9.643], [8.705, 6.346, 9.154], [5.132, 10.328, 5.954], [7.055, 1.211, 17.295], [1.743, 5.409, 5.754], [5.978, 4.854, 8.196], [1.069, 5.161, 14.076], [0.517, 6.892, 7.561], [3.503, 1.685, 9.352], [5.412, 8.448, 13.064], [0.481, 6.482, 5.987], [0.49, 7.967, 5.201], [2.345, 2.781, 5.269], [3.814, 0.568, 5.409], [7.508, 1.399, 12.317], [4.451, 6.095, 9.848], [0.357, 3.665, 11.866], [2.765, 4.144, 6.124], [6.256, 7.944, 6.629], [9.622, 5.644, 10.24], [4.761, 0.954, 15.969], [8.501, 5.274, 7.866], [2.441, 1.937, 11.725], [6.557, 0.323, 5.291], [7.849, 10.387, 6.222], [7.572, 6.574, 14.164], [3.016, 9.964, 10.936], [1.267, 0.123, 5.097], [1.083, 2.513, 9.535], [5.297, 0.058, 7.58], [2.272, 2.344, 8.439], [1.971, 1.234, 7.31], [5.749, 4.013, 6.805], [7.004, 6.656, 6.01], [0.278, 10.264, 12.558], [10.165, 2.277, 23.454], [5.018, 3.153, 17.805], [6.978, 4.157, 20.188], [9.529, 4.165, 17.394], [10.311, 0.243, 19.501], [3.767, 4.026, 23.88], [2.324, 7.524, 22.358], [4.915, 5.774, 23.446], [0.806, 5.897, 19.782], [4.93, 7.793, 19.663], [7.462, 7.401, 20.219], [10.163, 5.776, 23.462], [6.165, 5.775, 21.862], [6.207, 0.524, 23.828], [1.08, 9.277, 19.814], [1.74, 3.991, 20.003], [9.015, 7.527, 23.889], [9.7, 8.818, 17.129], [9.018, 0.533, 23.888], [2.181, 0.508, 20.319], [9.016, 4.025, 23.884], [4.913, 9.272, 23.452], [6.219, 9.372, 19.73], [0.914, 9.269, 21.877], [6.929, 6.103, 17.921], [8.602, 7.307, 18.398], [4.976, 0.215, 18.934], [0.958, 4.028, 23.827], [7.464, 0.482, 20.138], [6.426, 3.484, 11.732], [9.564, 5.265, 19.062], [3.442, 9.273, 22.064], [3.821, 7.933, 16.59], [0.874, 7.894, 14.998], [3.131, 5.06, 14.052], [8.694, 2.277, 22.065], [0.958, 0.526, 23.827], [7.58, 7.526, 22.355], [4.32, 9.383, 13.842], [3.766, 7.524, 23.879], [10.165, 9.276, 23.464], [6.052, 5.903, 19.746], [8.693, 9.278, 22.078], [3.439, 5.775, 22.063], [3.464, 0.418, 17.591], [0.921, 2.275, 21.871], [2.194, 7.467, 20.258], [2.445, 9.28, 18.342], [0.913, 5.779, 21.875], [3.445, 2.273, 22.07], [6.207, 4.031, 23.827], [0.974, 2.033, 19.668], [3.767, 0.522, 23.883], [3.402, 7.361, 18.419], [4.421, 5.53, 18.583], [9.975, 2.475, 18.376], [9.697, 3.279, 14.679], [7.581, 0.527, 22.36], [6.373, 2.834, 15.154], [8.692, 5.777, 22.074], [6.206, 7.521, 23.823], [6.044, 4.553, 16.677], [7.578, 4.028, 22.355], [2.768, 8.541, 15.064], [4.913, 2.274, 23.459], [3.197, 6.941, 13.99], [6.167, 2.281, 21.876], [4.127, 4.73, 15.756], [0.957, 7.527, 23.836], [6.168, 9.27, 21.87], [2.329, 4.024, 22.354], [2.33, 0.523, 22.356], [7.453, 8.988, 18.228], [2.524, 10.43, 15.871], [3.747, 5.111, 12.166], [9.897, 7.704, 15.79], [7.68, 3.65, 17.359], [8.49, 7.781, 14.746], [10.494, 5.772, 12.079], [8.829, 0.212, 17.956], [7.208, 0.328, 14.91], [6.382, 2.276, 19.257], [0.91, 3.99, 16.462], [0.062, 1.02, 11.534], [9.496, 6.254, 16.722], [7.703, 10.443, 13.288], [1.869, 6.039, 18.103], [2.955, 4.073, 17.654], [3.228, 1.06, 14.126], [7.146, 5.286, 15.061], [4.812, 7.699, 11.777], [10.218, 7.721, 19.583], [7.752, 3.62, 13.534]]}, "run_times": ["melt and quench of 2 cells with the learned potential PET-MAD, 64 runs (165 atoms): 2,286 to 6,324 s each on 4 vCPUs (AMD EPYC, Intel Xeon).", "r²SCAN relaxation, 128 runs (165 atoms): 93 to 1,275 s each on 16 vCPUs (AMD EPYC, Intel Xeon).", "HSE06 single point, 4 runs (165 atoms): 415 to 929 s each on 16 vCPUs (AMD EPYC, Intel Xeon)."]}